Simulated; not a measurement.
{"formula": "FeNb2O6", "space_group": "P4_2/mnm", "property": "Bader charges", "method": {"name": "r²SCAN+U (U = 2.5 eV on Fe), with Bader's analysis of the density", "program": "our DFT code", "known_error": "In our tests on over 100 crystals, our DFT code's and VASP's mean charges of an element differed by 0.01 e in the median, and by about 0.3 e at most, in perchlorates, where our DFT code's match a calculation with all the electrons."}, "notes": ["A Bader charge is not an oxidation state: in a salt it's usually smaller, and in an alloy it also counts how the atoms share the space.", "Our own script averages the atoms' charges, and gives any maximum of the density on a bond between two like atoms of a non-metal or metalloid to those atoms.", "The remaining notes are on the crystal's structure and ground state.", "In our tests on oxides, the gap in r²SCAN with a U missed measured ones by 0.5 eV on average, and was about as often too wide as too narrow.", "r²SCAN+U can choose the wrong magnetic order, or give one to a crystal that really has none."], "values": {"mean_charges_e": {"Fe": 1.55, "Nb": 2.91, "O": -1.23}, "mean_basin_volumes_Å3": {"Fe": 9.5, "Nb": 8.9, "O": 12.9}}, "structure": {"cell": {"a": 4.776, "c": 9.175}, "sites": [["Fe", "2a", 0, 0, 0], ["Nb", "4e", 0, 0, 0.3305], ["O", "4f", 0.311, 0.311, 0], ["O", "8j", 0.2934, 0.2934, 0.3209]], "relaxed_in": "r²SCAN+U (U = 2.5 eV on Fe)", "starting_structure": "a guess, made by putting other elements into another crystal's structure, and relaxing or resizing it with learned potentials"}, "ground_state": {"method": "r²SCAN+U", "program": "our DFT code", "energy_above_hull_meV_per_atom": 24, "magnetic_order": "antiferromagnetic"}, "notes_on_the_results": {"notes": ["The remaining notes are on the crystal's structure and ground state.", "The crystal lies 24 meV per atom above another structure of this formula, a measured one (COD 1008356) in space group Pbcn."]}, "run_times": {"this_property": ["Our DFT code, r²SCAN+U single point with Bader charges (36 atoms, 96 k-points, spin-polarised): 58 s on 16 vCPUs (AMD EPYC)."]}}